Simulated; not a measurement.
{"formula": "CsPdI2Br6", "space_group": "C2", "property": "band gap", "method": {"name": "HSE06, without phonons or spin–orbit coupling", "program": "dft", "known_error": "In our one test on a magnet of a 4d or 5d metal HSE06's gap was about 2 eV wider than the measured one, and in 44 magnetic insulators of 3d metals it missed by 0.7 eV on average."}, "notes": ["Whether the gap is direct is judged in the zone of the magnetic cell, which is twice as large as the crystal's primitive cell and folds its bands.", "Spin–orbit coupling, which is left out, may change this gap.", "The remaining notes are on the crystal's structure and ground state.", "r²SCAN+rVV10 can choose the wrong magnetic order, or give one to a crystal that really has none."], "caution": "The crystal's structure or ground state is in some doubt; see the notes after the results.", "structure": {"cell": {"a": 11.67, "b": 11.123, "c": 8.231, "beta": 129.95}, "sites": [["Cs", "2a", 0, 0, 0], ["Pd", "2b", 0, 0.5286, 0.5], ["I", "4c", 0.2329, 0.8706, 0.6708], ["Br", "4c", 0.1425, 0.3684, 0.7621], ["Br", "4c", 0.1544, 0.6799, 0.7981], ["Br", "4c", 0.1986, 0.5666, 0.4312]], "relaxed_in": "r²SCAN+rVV10", "starting_structure": "a calculated one from the Alexandria database"}, "values": {"band_gap_eV": 1.28, "gap_type": "indirect", "least_direct_gap_eV": 1.33, "band_gap_with_spin_orbit_eV": null, "sizes_of_the_largest_moments_within_atomic_spheres_μB": {"Pd": 0.51, "Br": 0.13}}, "ground_state": {"method": "r²SCAN+rVV10", "program": "dft", "energy_above_hull_meV_per_atom": 104, "band_gap_eV": 0.52, "band_gap_with_spin_orbit_eV": 0.46, "magnetic_order": "antiferromagnetic"}, "notes_on_the_results": {"notes": ["HSE06 with spin–orbit coupling isn't set up here for magnets. The change that the coupling makes in r²SCAN+rVV10 would leave a gap of 1.22 eV, but what it does to this partly filled shell there needn't hold in HSE06.", "The remaining notes are on the crystal's structure and ground state.", "The crystal's relaxation began in space group P1 with 10 atoms in the primitive cell, and ended within 0.03 Å of the higher symmetry of space group C2.", "Started from a learned potential's guess instead, DFT relaxes the crystal into another form, with space group P1 and 37.25 Å³ per atom, which is 7 meV per atom lower, and which the energy above the hull doesn't count.", "The spins lie 8.0 Å or more apart and hardly couple, so they would be paramagnetic at all but the lowest temperatures."]}, "run_times": {"this_property": ["HSE06 single point with band energies (20 atoms, 12 k-points, bands at 10 k-points, spin-polarised): 2.5 min on 32 vCPUs (Intel Xeon)."]}}